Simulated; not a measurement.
{"formula": "Cs2S2O8", "space_group": "P2_1/c", "property": "lattice thermal conductivity", "of": {"temperature_K": 300}, "method": {"name": "the phonons' Boltzmann equation with three-phonon, four-phonon and isotope scattering, and wave-like tunnelling between branches, on forces from r²SCAN", "program": "The DFT code, phono3py 4.13 and FourPhonon 1.3, with our own scripts for the force constants", "known_error": "In our tests near 300 K, some in PBEsol, crystals that were too anharmonic for this method or had imaginary modes came out at 0.3 to 4 times the measured value."}, "notes": ["The crystal is taken as perfectly ordered, and any mixing of its elements on one kind of site, as in a solid solution, would usually lower the conductivity, and greatly if their masses differ widely.", "An element's sites are numbered in the order in which the structure lists them.", "Wavevectors q are in the reciprocal axes of the conventional cell.", "The remaining notes are on the crystal's structure and ground state.", "The gap in r²SCAN is typically 20 to 30% too narrow, by our tests."], "caution": "Some of these results are doubtful; see the notes after them.", "values": {"conductivity_W_per_m_K": null}, "structure": {"cell": {"a": 6.466, "b": 8.428, "c": 9.923, "beta": 125.42}, "sites": [["Cs", "4e", 0.0871, 0.1232, 0.354], ["S", "4e", 0.4256, 0.6353, 0.6343], ["O", "4e", 0.2536, 0.5766, 0.6707], ["O", "4e", 0.3097, 0.1448, 0.7264], ["O", "4e", 0.3374, 0.7286, 0.025], ["O", "4e", 0.4117, 0.0184, 0.0231]], "relaxed_in": "r²SCAN", "starting_structure": "a calculated one from the Materials Project"}, "ground_state": {"method": "r²SCAN", "program": "dft", "energy_above_hull_meV_per_atom": 66, "magnetic_order": "none"}, "notes_on_the_results": {"notes": ["The conductivity isn't settled, since the calculation gives its phonons a mean width of 34.0% of their frequencies, counting none as over 100%, which is too wide for the method, whose limit is 8%. That width may be the method's error, since the crystal has stiff bonds, with phonons up to 1319 cm⁻¹, and where such bonds swing, as in a molecular ion, this method can overstate four-phonon scattering. Without four-phonon scattering, whose calculated rates are unsure once they are so high, the mean width would be 5.1%. The fitted force constants give no imaginary phonon.", "The solution itself came to 0.57 W/(m K), as a mean over directions. That and the figures below may be far off, and count as no values. In our tests, crystals that were too anharmonic mostly came out at 0.4 to 0.9 times their measured conductivities, but CuI at 4 times. The force constants were fitted to the forces in 70 randomly displaced supercells, with Born charges found by perturbation theory with r²SCAN.", "By direction, the solution came to 0.64 W/(m K) along a, 0.51 along b and 0.55 along c.", "The heat capacity is 1.56 MJ/(m³ K). In displacements as large as classical thermal motion's, the cubic forces are 14% of the harmonic ones. The strongest bonds set that figure, which says little of a loosely held atom. Over all the modes, most of which carry little heat, the phonons' widths are on average 34.0% of their frequencies, and would be 5.1% without four-phonon scattering. Four-phonon collisions make 58% of the scattering of those that carry the heat.", "Half of the heat is carried by phonons below 26 cm⁻¹, and nine tenths below 144, in a spectrum that reaches 1319 and whose widest gap runs from 830 to 1049. Half is carried by free paths of over 2.0 nm, in modes that hold 0.72% of the heat capacity. Half is carried by phonons that are faster than 1.4 km/s, and half by those that live longer than 1.3 ps. These medians follow whichever modes still carry the heat, so more scattering can raise them.", "By frequency, in steps of 100 cm⁻¹ from zero, the shares of the heat are 89, 1, 0, 1, 0, 3 and 5%. By branch, counted from the lowest at each wavevector, the first 6 carry 22, 28, 21, 4, 2 and 1%, and the other 66 together 22%.", "These are the 8 modes with the largest shares of the heat on this mesh of 245 wavevectors, each with its number of equivalent wavevectors, its frequency, speed and lifetime, and their joint share: branch 2 at q = (0, 1/7, 0), ×2, 13 cm⁻¹, 2.2 km/s, 6.9 ps, 4.1%; branch 2 at q = (0, 1/7, 1/5), ×4, 18 cm⁻¹, 1.7 km/s, 4.3 ps, 3.9%; branch 2 at q = (0, 0, 1/5), ×2, 14 cm⁻¹, 1.6 km/s, 7.1 ps, 3.5%; branch 3 at q = (0, 1/7, 0), ×2, 13 cm⁻¹, 2.3 km/s, 5.3 ps, 3.5%; branch 3 at q = (0, 0, 1/5), ×2, 26 cm⁻¹, 2.8 km/s, 1.8 ps, 2.8%; branch 1 at q = (0, 1/7, 0), ×2, 8 cm⁻¹, 1.4 km/s, 11 ps, 2.6%; branch 3 at q = (1/7, 0, −1/5), ×2, 25 cm⁻¹, 3.0 km/s, 1.5 ps, 2.6%; branch 3 at q = (1/7, 0, 0), ×2, 25 cm⁻¹, 2.5 km/s, 1.9 ps, 2.5%. The modes nearest Γ also stand for the longer waves that the mesh misses, so their shares, and those of the lowest frequencies, depend on the mesh. The four-phonon rates are sampled at random, so the lifetime and share of a mode that is scattered mostly that way can be far off.", "It would be 31% higher without four-phonon scattering, the same with one isotope of each element, and the same by relaxation times. Tunnelling between modes gives 86% of it, or 0.49 W/(m K), which is left out of the shares of the heat above. Our own correction for the longest sound waves, which phono3py's mesh samples poorly, gives 2% of the conductivity. In grains of 100 nm, whose walls scatter every phonon, it is 0.56 W/(m K), or 98% as much. That includes 0.49 W/(m K) of tunnelling, which was calculated again with the walls' scattering added to the modes' widths. Of the heat in those grains, tunnelling aside, half is carried below 26 cm⁻¹ and nine tenths below 207, and the lowest three branches carry 70%. With tunnelling, the conductivity within such a grain is 0.63 W/(m K) along a, 0.50 along b and 0.55 along c. Tunnelling isn't calculated again for the mean values without four-phonon scattering and with one isotope of each element, but is held at 0.49 W/(m K).", "By the fitted force constants, the lowest optical mode at Γ is 35 cm⁻¹, with 45% of its kinetic energy on O (20% on O4 and 12% on O1), 42% on Cs and 13% on S; and the lowest mode of the waves that double the cell, at q = (0, 0, 1/2), is 23 cm⁻¹, moving the atoms mostly along b, with 62% of its kinetic energy on Cs, 27% on O and 11% on S. Under 40 cm⁻¹ the fit can be off by tens of cm⁻¹, and can hide a weak instability. A mode can be low because its atoms are heavy, so these shares needn't show which atom is held most loosely.", "At 300 K its phonons are strongly damped. Heat then also shifts their frequencies, which is left out, and can change the value by a third or more. The widths and the four-phonon share may be too high, and the conductivity too low, since the crystal has stiff bonds, with phonons up to 1319 cm⁻¹, and where such bonds swing, as in a molecular ion, this method can overstate four-phonon scattering.", "A separate calculation of its harmonic spectrum, by frozen waves, found no imaginary mode at its own wavevectors.", "The remaining notes are on the crystal's structure and ground state.", "Learned potentials relaxed some other structures of this formula and put them higher, and DFT didn't calculate them, so one may still be lower."]}, "run_times": {"this_property": ["Drawing of randomly displaced supercells: 2 s on 4 vCPUs (AMD EPYC).", "r²SCAN single point, 70 runs: from 7 s (120 atoms, 2 k-points) to 31 s (120 atoms, 6 k-points) on 16 vCPUs (AMD EPYC), summing to 17 min.", "r²SCAN single point, 4 runs (72 atoms, 2 k-points): 10 to 13 s each on 4 vCPUs (AMD EPYC), summing to 45 s.", "r²SCAN DFPT permittivity and Born charges with their ground state (24 atoms, 24 k-points, further k-points of its own for the field's response): 19 s on 16 vCPUs (AMD EPYC).", "phono3py and FourPhonon, phonon Boltzmann transport with three-phonon scattering and randomly sampled four-phonon processes, after a fit of force constants to given forces (24 atoms, 245 three-phonon q-points): 7.4 min on 16 vCPUs (AMD EPYC).", "Together these used 6.7 vCPU-hours."]}}